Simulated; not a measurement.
{"formula": "Cs2PtSb2", "space_group": "Cmcm", "property": "electronic permittivity and Born charges", "method": {"name": "HSE06 perturbation theory, with the ions held, on the structure from r²SCAN+rVV10", "program": "dft", "known_error": "In our tests of HSE06 on 19 crystals without moments, the electronic permittivity was typically 2% from the measured one, and at worst 35% too low."}, "notes": ["The structure's stability wasn't tested in HSE06.", "The values leave out spin–orbit coupling.", "The remaining notes are on the crystal's structure and ground state.", "Without spin–orbit coupling, a narrow gap in r²SCAN+rVV10 of a compound of Sb, Te, Hg or Tl can be too wide as well as too narrow."], "caution": "Some of these results are doubtful; see the notes after them.", "structure": {"cell": {"a": 7.438, "b": 15.009, "c": 6.873}, "sites": [["Cs", "4c", 0, 0.1972, 0.25], ["Cs", "4c", 0, 0.6042, 0.25], ["Pt", "4a", 0, 0, 0], ["Sb", "8g", 0.1884, 0.9015, 0.25]], "relaxed_in": "r²SCAN+rVV10", "starting_structure": "a calculated one from the Materials Project"}, "values": {"electronic_permittivity": null, "refractive_index": null, "principal_refractive_indices": null, "birefringence": null, "reflectance_below_the_gap": null, "electronic_polarisability_Å3_per_formula_unit": null, "electronic_permittivity_tensor": null, "born_charges_e": null}, "ground_state": {"method": "r²SCAN+rVV10", "program": "dft", "energy_above_hull_meV_per_atom": 0, "magnetic_order": "none"}, "notes_on_the_results": {"notes": ["Those differ slightly, which adds to the error of any difference between the runs, and can by itself fail a check.", "The numbers that follow are only as calculated, and are too unsure to count as results. The response to a field didn't converge with the k-points of our usual mesh, and no finer one was run.", "Electronic permittivity ε∞, with the ions held: 7.06 along a, 6.00 along b and 9.14 along c, with a mean of 7.40. Well below the gap and above the vibrations, the mean gives a refractive index of 2.720, and the birefringence is 0.575.", "Born charges in e, as means over directions: Cs1 +1.32 (principal values +0.77, +1.42 and +1.76), Cs2 +1.44 (principal values +1.11, +1.35 and +1.86), Pt −0.49 (principal values −1.51, −0.90 and +0.94), Sb −1.13 (principal values −2.48, −0.64 and −0.28).", "Where the gap without exact exchange is narrow or closed, as it is here, HSE06's electronic permittivity can be far off."]}, "run_times": {"this_property": ["HSE06 single point (10 atoms, 24 k-points): 25 s on 16 vCPUs (AMD EPYC).", "HSE06 DFPT permittivity and Born charges with their ground state (10 atoms, 24 k-points): 26 min on 32 vCPUs (AMD EPYC).", "r²SCAN DFPT permittivity and Born charges with their ground state (10 atoms, 24 k-points): 1.8 min on 16 vCPUs (AMD EPYC).", "r²SCAN DFPT permittivity and Born charges with their ground state (10 atoms, 72 k-points, 252-point k-mesh for the density and further k-points of its own for the field's response): 3.1 min on 16 vCPUs (AMD EPYC).", "Together these used 15 vCPU-hours."]}}